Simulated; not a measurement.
{"formula": "Ce2CuSbS5", "space_group": "Ima2", "property": "magnetic ground state among collinear orders", "method": {"name": "r²SCAN", "program": "dft", "known_error": "On compounds of Ce, Yb and the actinides in our tests, it told rightly whether a magnet has a net moment or is an antiferromagnet in 29 of 41, and gave moments to 30 of 43 that have no magnetic order."}, "notes": ["The moments are spins alone, and a site's is that within a sphere whose radius is about 0.4 of its atom's shortest bond.", "A label such as Ce1 counts that element's sites, in the structure's order.", "The values with spin–orbit coupling rest on a further run, with no atom moved and the spins started along c. All the others leave it out. A small change in Ce's spin doesn't show that the coupling matters little.", "r²SCAN leaves the 4f electron of trivalent Ce at the Fermi level, which can make an insulator a metal. A partly filled 4f shell has several states in r²SCAN, and a calculation can end in one that is up to 0.1 eV per atom above the lowest.", "Beside the open 4f shell of trivalent Ce, Eu or Yb, the gap in r²SCAN usually opens at the 4f levels, and was 4 to 8 times too narrow in our tests on five oxides.", "The moment on Ce is the spin alone, without the orbital moment, which opposes the spin and is usually larger."], "caution": "Some of these results are doubtful; see the notes after them.", "structure": {"cell": {"a": 13.255, "b": 7.535, "c": 7.65}, "sites": [["Ce", "4a", 0, 0, 0], ["Ce", "4b", 0.25, 0.139, 0.3849], ["Cu", "4a", 0, 0, 0.5339], ["Sb", "4b", 0.25, 0.6759, 0.2178], ["S", "4b", 0.25, 0.5094, 0.498], ["S", "8c", 0.1052, 0.1828, 0.6703], ["S", "8c", 0.1015, 0.6572, 0.8304]], "relaxed_in": "r²SCAN", "starting_structure": "a measured one from the Crystallography Open Database"}, "values": {"magnetic_order": "antiferromagnetic", "kind_of_order_is_decided_in_this_method": true, "net_moment_μB_per_formula_unit": 0.0, "site_moments_μB": {"Ce1": [1.02, -1.02], "Ce2": [0.97, -0.97]}, "with_spin_orbit": {"sizes_of_spin_moments_μB": {"Ce": 0.98}}, "without_it_on_the_same_k_points": {"sizes_of_spin_moments_μB": {"Ce": 1.0}}, "list_of_orders": [{"order": "the ground state's order (spins opposed in half of the Ce2–Ce2 pairs at 4.17 Å, 1/4 of the Ce1–Ce2 pairs at 4.38 Å, 3/4 at 5.85 Å, 1/4 at 5.91 Å and half of the Ce1–Ce1 pairs at 6.63 Å)", "energy_meV_per_magnetic_atom": -61}, {"order": "spins opposed in none of the Ce2–Ce2 pairs at 4.17 Å, half of the Ce1–Ce2 pairs at 4.38 Å, half at 5.85 Å, half at 5.91 Å and all of the Ce1–Ce1 pairs at 6.63 Å", "energy_meV_per_magnetic_atom": -4.3}, {"order": "spins opposed in half of the Ce2–Ce2 pairs at 4.17 Å, none of the Ce1–Ce2 pairs at 4.38 Å, half at 5.85 Å, all at 5.91 Å and none of the Ce1–Ce1 pairs at 6.63 Å", "energy_meV_per_magnetic_atom": -4.1}, {"order": "parallel spins", "energy_meV_per_magnetic_atom": 0}]}, "ground_state": {"method": "r²SCAN", "program": "dft", "energy_above_hull_meV_per_atom": 29}, "notes_on_the_results": {"notes": ["By their coarse meshes of k-points, the list's energies can be several meV off.", "Spins are opposed in half of the Ce2–Ce2 pairs at 4.17 Å and in 1/4 of the Ce1–Ce2 pairs at 4.38 Å. The pairs that S bridges at over 140° are Ce–S–Ce at 5.85 Å (146°), 3/4 opposed; Ce–S–Ce at 5.91 Å (145°), 1/4 opposed; and Ce–S–Ce at 6.63 Å (177°), half opposed.", "This is the lowest state found from 12 collinear starts. The list's distances and energies, per Ce, are from rougher runs with fewer k-points, on the structure relaxed from parallel spins. With the full k-points, and relaxed only where that promised a gain, this state lies 4.3 meV per Ce below parallel spins. Relaxing this order promised next to no gain, so its structure is the one to which the parallel start relaxed. The list leaves out further states, from −3.0 up.", "The list's differences are far larger than the final runs', so its states probably have other fillings of the orbitals, and those differences aren't couplings of the spins.", "The ground state's band edges weren't searched for again with spin–orbit coupling, so its gap with that may be too wide."]}}